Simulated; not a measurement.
{"formula": "HfB2", "space_group": "P6/mmm", "property": "the elastic constants, and the bulk, shear and Young's moduli", "method": {"name": "small strains, starting from the crystal as relaxed in r²SCAN", "program": "our DFT code", "run_in": "r²SCAN", "as_run": ["Our DFT code strained the relaxed crystal, in r²SCAN."], "in_general": "The cell is strained slightly along each independent direction, its atoms are relaxed, and the elastic constants are read from the stresses, in the ground state's own method and magnetic order. The moduli are Hill's means for a dense polycrystal at 0 K. They say how a perfect crystal gives at first, and nothing of when it yields or breaks. Our DFT code, VASP or ABINIT gives the forces and stresses, and our own scripts fit the constants to them. Outside our DFT code they also relax the atoms, and they correct VASP's stress for its cutoff."}, "notes": ["Our DFT code strained the relaxed crystal, in r²SCAN."], "structure": {"cell": {"a": 3.136, "c": 3.479}, "sites": [["Hf", "1a", 0, 0, 0], ["B", "2d", "1/3", "2/3", 0.5]], "relaxed_in": "r²SCAN", "starting_structure": "a measured one from the Crystallography Open Database"}, "values": {"bulk_modulus_in_GPa": 257, "shear_modulus_in_GPa": 252, "Young's_modulus_in_GPa": 570}, "notes_on_the_results": {"notes": ["Elastic constants in GPa (atoms relaxed under strains of about 2%, x along a and y in the plane of a and b): C₁₁ = 620, C₁₂ = 64.7, C₁₃ = 124, C₃₃ = 457, C₄₄ = 269.", "A polycrystal, by Hill's mean: bulk modulus 257 GPa, shear modulus 252 GPa, Young's modulus 570 GPa, Poisson's ratio 0.13."]}, "run_times": {"this_calculation": ["Our DFT code, r²SCAN relaxation in a fixed cell for the elastic constants, 4 runs (3 atoms, 11,109 k-points): from 3 s (1 step) to 50 s (3 steps) on 16 vCPUs (AMD EPYC), summing to 82 s."]}}